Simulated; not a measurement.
{"formula": "Y6AlS4", "space_group": "Cmcm", "property": "electric field gradients and quadrupole couplings", "method": {"name": "r²SCAN", "program": "dft", "known_error": "In our tests on 74 crystals, 83 quadrupole couplings of various elements lay typically 10% from the measured ones, and within 25% four times in five, though small ones can be far off."}, "notes": ["The gradients are for atoms at rest. Vzz is the tensor's principal value of largest size. A coupling is the size of eQVzz/h, for the isotope's tabulated quadrupole moment Q (Stone, IAEA, INDC(NDS)-0833, 2021). A site's number counts its element's sites in the structure's order."], "structure": {"cell": {"a": 3.914, "b": 13.043, "c": 20.006}, "sites": [["Y", "4a", 0, 0, 0], ["Y", "4c", 0, 0.1576, 0.25], ["Y", "8f", 0, 0.2716, 0.5861], ["Y", "8f", 0, 0.4555, 0.1613], ["Al", "4c", 0, 0.8332, 0.25], ["S", "8f", 0, 0.0912, 0.1219], ["S", "8f", 0, 0.3617, 0.0391]], "relaxed_in": "r²SCAN", "starting_structure": "a calculated one from the Alexandria database"}, "values": {"sites": {"Y1": {"Vzz_1e21_V_per_m2": -3.11, "asymmetry": 0.03}, "Y2": {"Vzz_1e21_V_per_m2": -3.76, "asymmetry": 0.39}, "Y3": {"Vzz_1e21_V_per_m2": -0.83, "asymmetry": 0.16}, "Y4": {"Vzz_1e21_V_per_m2": -2.36, "asymmetry": 0.06}, "Al": {"Vzz_1e21_V_per_m2": 1.08, "asymmetry": 0.66, "Vzz_axis": "along a", "isotope": "27Al", "quadrupole_coupling_size_MHz": 3.84, "highest_NQR_line_MHz": 1.08}, "S1": {"Vzz_1e21_V_per_m2": -1.29, "asymmetry": 0.21, "isotope": "33S", "quadrupole_coupling_size_MHz": 2.17, "highest_NQR_line_MHz": 1.09}, "S2": {"Vzz_1e21_V_per_m2": -0.55, "asymmetry": 0.47, "isotope": "33S", "quadrupole_coupling_size_MHz": 0.929, "highest_NQR_line_MHz": 0.482}}}, "ground_state": {"method": "r²SCAN", "program": "dft", "energy_above_hull_meV_per_atom": 0, "magnetic_order": "none"}, "notes_on_the_results": {"notes": ["By Löwdin's projections, Al's p orbital along the axis of Vzz holds 0.79 electrons, and the two across it 0.94 each on average. These counts move charge from anions to cations, so they compare only between sites with like neighbours, and to about 0.03 electron. In our tests an imbalance of under 0.2 electron followed the gradient poorly.", "At Y1, Y2, Y3, Y4, S1 and S2, a coarser mesh of k-points may change the gradient by up to a quarter, or by 0.04 × 10²¹ V/m² where it is small."]}, "run_times": {"this_property": ["r²SCAN single point with electric field gradients, 2 runs (22 atoms): 22 s (216 k-points) and 29 s (480 k-points) on 16 vCPUs (AMD EPYC).", "r²SCAN single point (22 atoms, 216 k-points): 26 s on 16 vCPUs (AMD EPYC).", "Together these used 21 vCPU-minutes."]}}